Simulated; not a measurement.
{"formula": "ZnSnSb2", "space_group": "I-42d", "property": "point defect", "of": {"defect": "Sn on Zn's site"}, "method": {"name": "r²SCAN+rVV10 supercell at one k-point, searched from several starting structures in PBEsol, corrected for its size, and set against HSE06's band edges", "program": "VASP 6.6.1, with our DFT code for the band edges and the permittivity, and pydefect 0.10.1 for the correction", "known_error": "This sort of defect wasn't checked systematically, but donors' levels deeper than 0.1 eV were 0.4 eV from measured ones on average, and anion vacancies' 0.6 eV; formation energies were 0.5 eV off for Schottky and Frenkel pairs, nearly all in halides, and a like calculation of neutral oxygen vacancies was 0.8 eV off."}, "notes": ["Charges from +2 to 0 were calculated, in a supercell of 48 atoms whose images lie 11.8 Å apart. There, at one mean-value k-point, away from Γ, VASP relaxed seven defect structures with PBEsol, and then, with r²SCAN+rVV10, the best at each charge that the defect held. A relaxation stops, often at its first step in the second functional, once it is predicted to gain under 4 meV more in the first or 8 meV in the second, and that gain is counted. One that runs out of steps may have up to 50 meV left. The size correction (after Kumagai and Oba) uses a static permittivity of 15.2 to 15.4 by axis, from our DFT code's perturbation theory with r²SCAN. That functional gives this crystal a direct gap of only 0.26 eV, so the permittivity is a rough one, from a coarse k-mesh that avoids the points of high symmetry.", "Only the nearest neighbours are listed, so longer bonds may be left out.", "The remaining notes are on the crystal's structure and ground state.", "With spin–orbit coupling a gap in r²SCAN+rVV10 is usually too narrow, so it needn't be nearer the real one than the gap without."], "caution": "Some of these results are doubtful; see the notes after them.", "structure": {"cell": {"a": 6.277, "c": 12.607}, "sites": [["Zn", "4a", 0, 0, 0], ["Sn", "4b", 0, 0, 0.5], ["Sb", "8d", 0.2234, 0.25, 0.125]], "relaxed_in": "r²SCAN+rVV10", "starting_structure": "a calculated one from the Materials Project"}, "values": {"host_band_gap_eV": 0.57, "stable_charges": [2, 1, 0], "further_charges_may_be_stable": true, "transition_levels": [{"charges": "+2/+1", "above_valence_band_eV": 0.53, "below_conduction_band_eV": 0.04}, {"charges": "+1/0", "above_valence_band_eV": null, "below_conduction_band_eV": null}], "formation_energy_with_fermi_level_at_valence_band_top_eV": {"+2": 0.39, "+1": 0.93, "0": null}, "formation_energy_with_fermi_level_in_mid_gap_eV": 0.97, "growth_for_these_energies": {"favours_the_defect": "most", "chemical_potentials_from_elements_at_0_K_eV": {"Sn": 0.0, "Zn": -0.3}, "in_equilibrium_with": ["solid SnSb from the Materials Project"]}, "opposite_growth": {"chemical_potentials_from_elements_at_0_K_eV": {"Sn": -0.11, "Zn": 0.0}, "in_equilibrium_with": ["solid ZnSb from the Materials Project"], "adds_to_formation_energy_eV": 0.41}, "unpaired_electrons": {"+2": 0, "+1": 1}}, "ground_state": {"method": "r²SCAN+rVV10", "program": "our DFT code", "energy_above_hull_meV_per_atom": 0, "magnetic_order": "none"}, "notes_on_the_results": {"notes": ["Aligned by the mean electrostatic potential, HSE06's valence-band top lies 0.15 eV below r²SCAN+rVV10's, and its conduction-band bottom 0.19 eV above r²SCAN+rVV10's, whose gap is 0.24 eV with the supercell's settings. Spin–orbit coupling is left out, and may narrow that gap by up to a few tenths of an eV. Unless it is said below, a deep level stays put while those edges move, so its depth changes by that edge's shift.", "The level (+1/0) isn't given: a further electron may well be held like the one before it, but this method can't show how deeply. It isn't known whether the defect can turn negative. At a charge of +1 the electron has a wide orbital made of the band's own states, so that electron's energy is counted from the conduction-band bottom, and moves with it from r²SCAN to HSE06.", "At a charge of +2, it has 4 Sb at 2.84 Å, where Zn had 4 Sb at 2.63 Å. At a charge of +1, with one unpaired electron and 33% of the atoms' spin on two Sn and four Sb, it has 4 Sb at 2.85 Å, where Zn had 4 Sb at 2.63 Å.", "These further numbers aren't settled. By r²SCAN+rVV10's own states, at +2, +1 and 0, (+1/0) lies 0.16 eV inside the conduction band. A carrier in a wide orbital is counted from its band edge there, and moves with it from r²SCAN to HSE06. The energy of so spread an electron depends on the cell. At its one k-point, the perfect crystal's lowest empty level lies 0.46 eV above the conduction-band bottom.", "These numbers aren't settled, and are only for information. With the Fermi level at the valence-band top, the formation energy came out at 1.50 eV or less at a charge of 0. A bound isn't a run's energy, but that of the next charge with a weakly bound carrier added.", "The remaining notes are on the crystal's structure and ground state.", "In r²SCAN+rVV10, a gap as narrow as this crystal's is often half the real one, or less."]}, "run_times": {"this_property": ["Our DFT code, r²SCAN single point, 2 runs (8 atoms): 7 s (36 k-points) and 10 s (147 k-points) on 4 vCPUs (AMD EPYC).", "Our DFT code, r²SCAN single point with band energies, 5 runs (8 atoms): from 10 s (75 k-points, bands at 4 k-points) to 23 s (5×5×5 k-mesh, bands at 61 k-points) on 4 vCPUs (AMD EPYC), summing to 68 s.", "Our DFT code, HSE06 single point with band energies, 2 runs (8 atoms, 75 k-points, bands at 3 k-points): 73 s to 1.9 min each on 16 vCPUs (AMD EPYC).", "Our DFT code, r²SCAN DFPT permittivity and Born charges with their ground state (8 atoms, 32 k-points): 4.1 min on 4 vCPUs (AMD EPYC).", "Our DFT code, r²SCAN DFPT Γ-point phonons with their ground state (8 atoms, 32 k-points): 21 min on 4 vCPUs (AMD EPYC).", "pydefect, finite-size charge corrections, 5 runs: 2 s each on 4 vCPUs, summing to 10 s.", "Its runs, timed or not, include those on the perfect crystal, and any on an element, but not those behind its hull of competing phases."]}}